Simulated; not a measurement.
{"formula": "Sr2FeTcO6", "space_group": "I4/m", "property": "a calculation that gave no result", "of": {"calculation": "a sum over the Fermi surface"}, "method": {"name": "a sum over the Fermi surface, for the crystal as relaxed in r²SCAN+U (U = 2.5 eV on Fe)", "program": "dft"}, "notes": ["The remaining notes are on the crystal's structure and ground state.", "r²SCAN+U can choose the wrong magnetic order, or give one to a crystal that really has none."], "caution": "The crystal's structure or ground state is in some doubt; see the notes after the results.", "structure": {"cell": {"a": 5.535, "c": 7.921}, "sites": [["Sr", "4d", 0, 0.5, 0.25], ["Fe", "2a", 0, 0, 0], ["Tc", "2b", 0, 0, 0.5], ["O", "4e", 0, 0, 0.2539], ["O", "8h", 0.2233, 0.2845, 0]], "relaxed_in": "r²SCAN+U (U = 2.5 eV on Fe)", "starting_structure": "a guess, made by putting other elements into another crystal's structure, and relaxing or resizing it with learned potentials"}, "ground_state": {"method": "r²SCAN+U", "program": "dft", "energy_above_hull_meV_per_atom": 0, "magnetic_order": "ferrimagnetic"}, "notes_on_the_results": {"notes": ["The sums over the Fermi surface didn't settle. Its pockets are too small for the densest k-meshes that were used.", "The remaining notes are on the crystal's structure and ground state.", "The Tc ions lie on a symmetry axis and, by a rough count from the net moment, may have their d level partly filled. Uniform strains that split it led to no clearly lower state, but no run started from a Jahn–Teller distortion that alternates from ion to ion. So r²SCAN+U could have missed a gap that needs such a distortion, or an order of the orbitals or charges.", "The crystal comes out as a metal with its U, which suits insulators: a U favours moments, and an order of charges or orbitals that would open a gap can be missed."]}, "run_times": {"this_calculation": ["r²SCAN+U single point with band energies, 27 runs (10 atoms, 9×9×9 k-mesh, spin-polarised): from 12 s (bands at 846 k-points) to 61 s (bands at 939 k-points) on 16 vCPUs, summing to 16 min.", "BoltzTraP2, band interpolation and Boltzmann transport, 4 runs (10 atoms, 3 bands): from 3 s (87 irreducible k-points) to 15 s (1,814 irreducible k-points) on 4 vCPUs (Intel Xeon), summing to 25 s.", "BoltzTraP2, band interpolation and Boltzmann transport, 2 runs (10 atoms, 3 bands): 2.1 min (5,076 irreducible k-points) and 14 min (15,025 irreducible k-points) on 32 vCPUs.", "Together these used 13 vCPU-hours."]}}